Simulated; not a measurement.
{"formula": "BaLaBiNiO6", "space_group": "P1", "property": "phonon spectrum", "method": {"name": "harmonic phonons by finite displacements in r²SCAN+U", "program": "The DFT code for the forces and phonopy 4.13 for the interpolation, with our own scripts for the force constants and sums", "known_error": "In our tests of r²SCAN on magnetic insulators, mostly with a U, the highest optical frequency at Γ, without any longitudinal shift, was typically 1% from the measured one and at worst 35% (17 crystals), and the entropy, which lacks the spins' part, up to 22% too low (4)."}, "notes": ["The force constants are from frozen waves at 8 distinct wavevectors, on a superlattice that is at least 11 Å across.", "The LO–TO splitting is from Born charges and ε∞ found by perturbation theory with PBEsol+U, on the crystal as relaxed in PBEsol+U, with a U of 6.2 eV on Ni, so the longitudinal modes and the highest frequency are less sure than the rest.", "The optical frequencies at Γ are without the shift of the longitudinal modes.", "The sums over the modes are given whether or not the crystal survives to each temperature, and leave out anharmonicity, thermal expansion and the spins' part.", "An instability between the calculated wavevectors could be missed, as could a weak one to a uniform strain.", "The Debye temperature is that of a Debye spectrum with the same mean frequency, and can lie far from the usual one, which rests on the sound waves.", "The dispersion's lines are in the reciprocal axes of the conventional cell, and run from Γ up to the wave that doubles the primitive cell. A point with * is interpolated, which is least sure for the lowest branches, and can make a real mode imaginary. At ζ = 0 the longitudinal modes have their shift for that direction.", "Wavevectors q are in the reciprocal axes of the conventional cell.", "The vibrations are calculated without spin–orbit coupling, which can shift them with such heavy atoms.", "The remaining notes are on the crystal's structure and ground state.", "In our tests on oxides of divalent Mn or Ni, the gap in r²SCAN with a U was mostly too narrow, by up to 1.8 eV.", "r²SCAN+U can choose the wrong magnetic order, or give one to a crystal that really has none."], "caution": "The crystal's structure or ground state is in some doubt; see the notes after the results.", "structure": {"cell": {"a": 5.783, "b": 5.785, "c": 5.802, "alpha": 119.53, "beta": 119.63, "gamma": 90.36}, "sites": [["Ba", "1a", 0, 0, 0], ["La", "1a", 0.4877, 0.5181, 0.0034], ["Bi", "1a", 0.7516, 0.2515, 0.5027], ["Ni", "1a", 0.2499, 0.7521, 0.5026], ["O", "1a", 0.0493, 0.4485, 0.4939], ["O", "1a", 0.0517, 0.5197, 0.0062], ["O", "1a", 0.4772, 0.9534, 0.9995], ["O", "1a", 0.4914, 0.0972, 0.5899], ["O", "1a", 0.5337, 0.5333, 0.4648], ["O", "1a", 0.9302, 0.9258, 0.462]], "relaxed_in": "r²SCAN+U (U = 2.4 eV on Ni)", "starting_structure": "a calculated one from the Alexandria database"}, "values": {"has_imaginary_modes": false, "highest_frequency_cm-1": 617, "optical_frequencies_at_gamma_cm-1": [113, 120, 128, 129, 130, 136, 146, 152, 215, 217, 228, 231, 247, 252, 261, 276, 291, 330, 343, 355, 375, 460, 464, 511, 520, 546, 595], "highest_longitudinal_frequency_at_gamma_cm-1": 603, "frequencies_at_zone_boundary_cm-1": {"q = (1/2, 1/2, 1/2)": [38, 70, 89, 92, 104, 126, 128, 138, 144, 158, 189, 196, 214, 227, 264, 269, 273, 280, 289, 307, 325, 349, 397, 445, 464, 510, 515, 537, 574, 614], "q = (0, 1/2, 1/2)": [51, 61, 81, 96, 108, 120, 145, 151, 160, 172, 189, 204, 217, 224, 237, 246, 259, 275, 302, 320, 331, 349, 379, 424, 484, 488, 517, 531, 580, 606], "q = (1/2, 0, 1/2)": [53, 67, 88, 93, 109, 109, 139, 153, 153, 168, 182, 193, 206, 216, 226, 241, 262, 283, 299, 308, 321, 338, 411, 444, 487, 493, 498, 520, 586, 610], "q = (1/2, 0, 0)": [54, 80, 81, 86, 102, 116, 141, 153, 160, 172, 187, 200, 222, 233, 236, 250, 257, 273, 295, 317, 338, 348, 380, 428, 482, 490, 512, 530, 578, 613], "q = (0, 1/2, 0)": [62, 76, 84, 88, 97, 112, 137, 150, 158, 168, 182, 196, 202, 206, 236, 253, 265, 270, 296, 313, 316, 344, 413, 443, 483, 492, 499, 515, 584, 616], "q = (1/2, 1/2, 0)": [73, 78, 81, 93, 96, 117, 127, 136, 141, 169, 188, 210, 215, 243, 253, 261, 266, 275, 297, 311, 324, 338, 401, 441, 464, 514, 523, 535, 569, 615], "q = (0, 0, 1/2)": [75, 76, 81, 90, 93, 122, 127, 137, 142, 197, 199, 203, 210, 240, 245, 253, 266, 277, 299, 309, 316, 334, 400, 438, 462, 514, 524, 551, 570, 614]}, "dispersion_cm-1": {"(ζ, 0, 0)": {"ζ = 0": [0, 0, 0, 116, 120, 128, 129, 134, 144, 149, 153, 217, 221, 228, 232, 252, 253, 267, 291, 329, 336, 354, 375, 386, 460, 465, 515, 542, 578, 598], "ζ = 1/4*": [43, 46, 81, 102, 109, 124, 131, 136, 153, 162, 166, 214, 216, 231, 236, 252, 261, 270, 286, 320, 337, 360, 371, 410, 462, 487, 510, 538, 577, 606], "ζ = 1/2": [54, 80, 81, 86, 102, 116, 141, 153, 160, 172, 187, 200, 222, 233, 236, 250, 257, 273, 295, 317, 338, 348, 380, 428, 482, 490, 512, 530, 578, 613]}, "(0, ζ, 0)": {"ζ = 0": [0, 0, 0, 114, 120, 128, 129, 131, 137, 150, 156, 216, 222, 229, 233, 247, 255, 261, 280, 325, 340, 355, 374, 420, 460, 464, 514, 523, 583, 602], "ζ = 1/4*": [44, 46, 86, 103, 112, 120, 128, 136, 143, 156, 160, 208, 219, 221, 233, 251, 256, 271, 284, 310, 331, 354, 395, 433, 467, 478, 509, 521, 583, 610], "ζ = 1/2": [62, 76, 84, 88, 97, 112, 137, 150, 158, 168, 182, 196, 202, 206, 236, 253, 265, 270, 296, 313, 316, 344, 413, 443, 483, 492, 499, 515, 584, 616]}, "(0, 0, ζ)": {"ζ = 0": [0, 0, 0, 116, 120, 129, 129, 133, 136, 149, 158, 216, 217, 230, 232, 249, 253, 270, 276, 329, 338, 353, 374, 406, 460, 464, 520, 522, 592, 596], "ζ = 1/4*": [51, 55, 95, 102, 107, 111, 127, 131, 158, 170, 172, 205, 221, 229, 238, 248, 258, 268, 283, 317, 336, 342, 390, 427, 456, 499, 522, 527, 583, 608], "ζ = 1/2": [75, 76, 81, 90, 93, 122, 127, 137, 142, 197, 199, 203, 210, 240, 245, 253, 266, 277, 299, 309, 316, 334, 400, 438, 462, 514, 524, 551, 570, 614]}}, "density_of_states": {"bin_width_cm-1": 40, "percent_of_modes": [0, 7, 12, 11, 8, 10, 11, 8, 6, 2, 3, 4, 7, 4, 3, 3]}, "mean_frequency_cm-1": 276, "mean_frequency_by_element_cm-1": {"Ba": 115, "La": 118, "Bi": 163, "Ni": 205, "O": 360}, "debye_temperature_of_the_mean_frequency_K": 530, "widest_gap_cm-1": 17, "branch_groups": [{"branches": 24, "range_cm-1": [0, 447], "kinetic_energy_percent": {"O": 51, "Ba": 12, "La": 12, "Ni": 12, "Bi": 12}}, {"branches": 4, "range_cm-1": [455, 551], "kinetic_energy_percent": {"O": 97}}, {"branches": 2, "range_cm-1": [568, 617], "kinetic_energy_percent": {"O": 97}}], "zero_point_energy_meV_per_atom": 51.4, "vibrational_free_energy_meV_per_atom": {"50 K": 51, "100 K": 49, "200 K": 36, "298 K": 15, "600 K": -90, "1000 K": -286}, "vibrational_entropy_J_per_K_mol_atoms": {"50 K": 2.1, "100 K": 7.2, "200 K": 17.0, "298 K": 24.8, "600 K": 40.7, "1000 K": 53.0}, "isochoric_heat_capacity_J_per_K_mol_atoms": {"50 K": 4.4, "100 K": 10.5, "200 K": 17.8, "298 K": 21.0, "600 K": 23.8, "1000 K": 24.5}, "isochoric_specific_heat_at_298_K_J_per_g_K": 0.328, "mean_on_site_force_constant_N_per_m": {"Ba": 125, "La": 152, "Bi": 474, "Ni": 158, "O": 141}, "rms_displacement_along_one_axis_at_298_K_Å": {"Ba": 0.078, "La": 0.085, "Bi": 0.06, "Ni": 0.07, "O": 0.095}, "rms_displacement_along_one_axis_at_0_K_Å": {"Ba": 0.035, "La": 0.036, "Bi": 0.026, "Ni": 0.04, "O": 0.061}, "rms_displacement_by_axis_at_298_K_Å": {"Ba": {"a": 0.079, "b": 0.079, "c": 0.078}, "La": {"a": 0.085, "b": 0.087, "c": 0.087}, "Bi": {"a": 0.062, "b": 0.061, "c": 0.06}, "Ni": {"a": 0.072, "b": 0.072, "c": 0.069}, "O": {"a": 0.095, "b": 0.096, "c": 0.094}}}, "ground_state": {"method": "r²SCAN+U", "program": "dft", "energy_above_hull_meV_per_atom": 33, "magnetic_order": "antiferromagnetic"}, "notes_on_the_results": {"notes": ["The zone's boundary is listed only where a wave doubles the cell. The softest mode there has 57% of its kinetic energy on La and 29% on O. O moves furthest.", "The forces are those of its calculated antiferromagnetic order at 0 K.", "The remaining notes are on the crystal's structure and ground state.", "The crystal's relaxation began in space group Cm with 10 atoms in the primitive cell, and didn't keep that symmetry."]}, "run_times": {"this_property": ["r²SCAN+U single point, 280 runs (spin-polarised): from 21 s (20 atoms, 96 k-points) to 66 s (40 atoms, 48 k-points) on 16 vCPUs, summing to 3.5 h.", "PBEsol+U single point (20 atoms, 36 k-points, spin-polarised): 30 s on 4 vCPUs (AMD EPYC).", "PBEsol+U single point (20 atoms, 150 k-points, spin-polarised): 28 s on 16 vCPUs (AMD EPYC).", "PBEsol+U relaxation (20 atoms, 36 k-points, spin-polarised, 5 steps): 17 s on 16 vCPUs (AMD EPYC).", "PBEsol+U single point with band energies, 2 runs (20 atoms, 150 k-points, spin-polarised): 36 s (bands at 29 k-points) and 64 s (bands at 131 k-points) on 16 vCPUs (AMD EPYC).", "PBEsol+U DFPT permittivity and Born charges with their ground state (20 atoms, 90 k-points, further k-points of its own for the field's response, spin-polarised): 2.3 min on 16 vCPUs (AMD EPYC).", "phonopy, phonon spectrum and thermal properties from given force constants (10 atoms): 6 s on 4 vCPUs (Intel Xeon).", "phonopy, phonon density of states from given force constants (10 atoms): 3 s on 4 vCPUs (Intel Xeon).", "phonopy, phonon dispersion from given force constants (10 atoms): 1 s on 4 vCPUs (Intel Xeon).", "Together these used 58 vCPU-hours."]}}